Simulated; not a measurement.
{"material": "amorphous MgZrO₃ on 4H-SiC", "family": "amorphous insulators on GaN and silicon carbide", "design": {"channel": "4H-SiC", "host": "Mg", "guest": "Zr", "share": 0.5, "nitrogen": 0}, "what": "one cell of amorphous MgZrO₃", "formula": "Mg22Zr22O66", "method": "Quenched from the melt with the learned potential PET-MAD, which also gave the vibrations, and relaxed with its cell in r²SCAN (our DFT code). The gap with vibrations is from one snapshot, so its difference from the gap at rest is noisy. A gap is at Γ. It passes over one filled level for every 20 anions, and up to as many empty ones that are spread over fewer than ten atoms. The optical permittivity is from r²SCAN in VASP.", "check_against_measurements": {"summary": "Barriers for holes were compared with 18 photoemission values from three groups, mostly of simple oxides on GaN. A change of insulator within one group's values was 0.63 eV off, against 1.03 eV for predicting no change, but among the metal oxides alone it was hardly better than predicting no change. Barriers for electrons failed the same check (1.6 eV off, no better than no change), and oxynitrides, the interface's own dipole and the other properties are unchecked.", "properties": {"barrier for holes": {"bar": "missed, with an error in a change of 0.63 eV, where 0.5 was allowed and predicting no change gives 1.03", "least_change_taken_as_resolved": "0.65 eV"}}, "failed": {"barrier for electrons": "an error in a change of 1.63 eV, against a bar of 0.50 and 1.60 for predicting no change"}}, "caveats": ["The hybrid's gaps of these glasses can miss those of real films by about 2 eV either way. Silica's is 9.9 eV against a measured 8.9 (Afanas'ev and Stesmans, 2000), and MgO's barriers on GaN are 2.3 eV for holes and 0.1 for electrons, against a measured 1.2 and 2.8 (Supardan and colleagues, 2019)."], "caution": "Some of these results are doubtful; see the notes after them.", "quench_ps": 14.7, "partly_crystallised": false, "density_g_cm3": 4.334, "optical_permittivity_zz": 3.765, "gap_ev": {"r2scan": 4.404, "hse06": 5.459, "dielectric_dependent_pbe0": 6.359, "dielectric_dependent_pbe0_with_vibrations": 5.89}, "cations": {"Mg": {"anions_around": 4.727, "median_bond_angstrom": 2.017}, "Zr": {"anions_around": 6.227, "median_bond_angstrom": 2.123}}, "largest_force_left_ev_angstrom": 0.025, "structure_from_learned_potential": {"lattice_angstrom": [[11.141, 0.0, 0.0], [0.0, 11.141, 0.0], [0.0, 0.0, 11.141]], "sites_fractional": [["Mg", 0.5064, 0.1998, 0.4633], ["O", 0.4793, 0.7417, 0.2874], ["O", 0.3425, 0.5595, 0.2091], ["Mg", 0.3434, 0.2101, 0.687], ["O", 0.1494, 0.964, 0.7486], ["O", 0.9848, 0.6911, 0.172], ["O", 0.1881, 0.1878, 0.7785], ["Zr", 0.4487, 0.4093, 0.2674], ["O", 0.1404, 0.6515, 0.3564], ["O", 0.1385, 0.3462, 0.3619], ["O", 0.0153, 0.287, 0.6534], ["O", 0.1128, 0.9999, 0.2849], ["O", 0.4983, 0.3006, 0.612], ["O", 0.2943, 0.0659, 0.9889], ["Zr", 0.75, 0.3404, 0.2808], ["Mg", 0.9965, 0.3284, 0.4767], ["Zr", 0.9901, 0.5284, 0.9781], ["O", 0.5009, 0.0303, 0.5119], ["Mg", 0.8534, 0.7544, 0.8311], ["Zr", 0.4764, 0.9153, 0.3688], ["O", 0.6831, 0.1118, 0.6508], ["Mg", 0.6053, 0.6478, 0.3721], ["Mg", 0.1253, 0.0534, 0.8976], ["O", 0.9809, 0.7498, 0.6857], ["Zr", 0.9215, 0.8637, 0.5586], ["O", 0.2794, 0.3677, 0.9182], ["O", 0.752, 0.7043, 0.2871], ["O", 0.8521, 0.4921, 0.2578], ["O", 0.087, 0.9493, 0.0423], ["Zr", 0.621, 0.258, 0.7543], ["Zr", 0.1562, 0.3692, 0.7918], ["O", 0.4342, 0.8396, 0.9744], ["O", 0.2168, 0.1974, 0.1796], ["O", 0.7659, 0.8655, 0.6739], ["Mg", 0.8062, 0.1343, 0.5312], ["Mg", 0.7172, 0.4835, 0.8538], ["O", 0.0551, 0.1531, 0.4512], ["Zr", 0.681, 0.6799, 0.6205], ["O", 0.5662, 0.7592, 0.7358], ["O", 0.9612, 0.22, 0.1839], ["O", 0.1014, 0.4842, 0.1059], ["Zr", 0.4196, 0.7022, 0.1052], ["Mg", 0.1098, 0.7114, 0.7926], ["O", 0.2682, 0.387, 0.6472], ["O", 0.3506, 0.5308, 0.4526], ["Mg", 0.1747, 0.4964, 0.4464], ["Mg", 0.77, 0.8764, 0.3176], ["Zr", 0.5862, 0.9386, 0.6508], ["Zr", 0.9344, 0.6317, 0.3553], ["O", 0.3709, 0.2816, 0.3831], ["Mg", 0.316, 0.2401, 0.0368], ["O", 0.594, 0.2869, 0.3446], ["O", 0.5635, 0.6087, 0.0487], ["Zr", 0.7283, 0.6086, 0.1291], ["Mg", 0.682, 0.0583, 0.152], ["Mg", 0.0963, 0.333, 0.1915], ["O", 0.8116, 0.4969, 0.0045], ["Mg", 0.3258, 0.6774, 0.3598], ["O", 0.462, 0.1693, 0.812], ["O", 0.7342, 0.2367, 0.1329], ["O", 0.7805, 0.7454, 0.0314], ["O", 0.8329, 0.6776, 0.517], ["O", 0.5482, 0.0951, 0.0485], ["O", 0.0079, 0.7093, 0.9351], ["O", 0.6002, 0.813, 0.4997], ["O", 0.7454, 0.1937, 0.8864], ["O", 0.351, 0.0277, 0.2921], ["O", 0.9993, 0.5083, 0.4932], ["O", 0.3359, 0.6286, 0.959], ["O", 0.9544, 0.8139, 0.3809], ["O", 0.8775, 0.9072, 0.9063], ["O", 0.6116, 0.4981, 0.2622], ["Zr", 0.408, 0.7291, 0.818], ["O", 0.2622, 0.7407, 0.7135], ["Zr", 0.2647, 0.904, 0.6206], ["Zr", 0.4694, 0.0167, 0.914], ["Zr", 0.2346, 0.9816, 0.1439], ["O", 0.3099, 0.8307, 0.4542], ["O", 0.618, 0.9589, 0.2755], ["Zr", 0.9509, 0.0847, 0.3024], ["Zr", 0.9387, 0.8376, 0.0686], ["O", 0.585, 0.5585, 0.5301], ["O", 0.413, 0.9274, 0.7333], ["O", 0.9931, 0.3525, 0.9184], ["O", 0.785, 0.611, 0.7564], ["O", 0.8325, 0.0027, 0.4249], ["O", 0.7603, 0.3686, 0.7195], ["O", 0.9135, 0.0434, 0.6454], ["Mg", 0.8993, 0.283, 0.7854], ["Mg", 0.597, 0.2634, 0.0245], ["O", 0.6289, 0.9779, 0.8332], ["O", 0.2592, 0.7988, 0.1773], ["Zr", 0.4299, 0.4715, 0.6023], ["O", 0.2645, 0.1028, 0.5595], ["Mg", 0.9384, 0.5768, 0.648], ["O", 0.4449, 0.5526, 0.7607], ["Mg", 0.1344, 0.8415, 0.377], ["Mg", 0.8891, 0.2217, 0.018], ["Zr", 0.0874, 0.1099, 0.6384], ["Mg", 0.1609, 0.6337, 0.1783], ["O", 0.9595, 0.1274, 0.8698], ["O", 0.4507, 0.3388, 0.106], ["O", 0.0963, 0.9233, 0.5343], ["O", 0.5794, 0.3809, 0.8916], ["Mg", 0.4267, 0.4693, 0.9351], ["O", 0.8518, 0.9733, 0.1788], ["O", 0.8448, 0.2551, 0.4097], ["Zr", 0.2293, 0.1732, 0.3662], ["Zr", 0.8107, 0.0312, 0.8061], ["O", 0.0631, 0.5341, 0.7893]]}, "structure_after_r2scan": {"lattice_angstrom": [[11.218, 0.179, 0.058], [0.179, 11.09, 0.172], [0.058, 0.172, 11.084]], "sites_fractional": [["Mg", 0.501, 0.2058, 0.4632], ["O", 0.4817, 0.7422, 0.2893], ["O", 0.3466, 0.5681, 0.2002], ["Mg", 0.3558, 0.1577, 0.6944], ["O", 0.1537, 0.961, 0.7495], ["O", 0.9897, 0.7085, 0.1914], ["O", 0.1972, 0.1904, 0.7662], ["Zr", 0.4429, 0.4125, 0.2709], ["O", 0.146, 0.6489, 0.358], ["O", 0.1347, 0.3474, 0.3692], ["O", 0.0168, 0.2927, 0.6511], ["O", 0.1147, 0.9897, 0.2874], ["O", 0.4846, 0.2915, 0.6201], ["O", 0.295, 0.0743, 0.9922], ["Zr", 0.7476, 0.345, 0.2851], ["Mg", 0.9875, 0.3343, 0.477], ["Zr", 0.9887, 0.53, 0.972], ["O", 0.5059, 0.0364, 0.5034], ["Mg", 0.825, 0.7556, 0.827], ["Zr", 0.4824, 0.916, 0.3662], ["O", 0.6816, 0.1151, 0.6523], ["Mg", 0.6088, 0.64, 0.3598], ["Mg", 0.1369, 0.0591, 0.8927], ["O", 0.9712, 0.7519, 0.7043], ["Zr", 0.919, 0.8608, 0.5649], ["O", 0.2642, 0.3706, 0.9084], ["O", 0.7566, 0.7037, 0.2823], ["O", 0.8587, 0.4917, 0.2695], ["O", 0.0907, 0.9607, 0.0389], ["Zr", 0.6202, 0.2547, 0.7646], ["Zr", 0.1512, 0.3713, 0.7741], ["O", 0.4199, 0.8387, 0.9634], ["O", 0.1919, 0.1958, 0.1816], ["O", 0.7627, 0.8663, 0.6796], ["Mg", 0.7987, 0.1376, 0.5237], ["Mg", 0.7149, 0.4765, 0.8638], ["O", 0.0418, 0.1502, 0.4464], ["Zr", 0.6709, 0.6753, 0.6168], ["O", 0.5597, 0.7671, 0.7337], ["O", 0.9344, 0.2369, 0.199], ["O", 0.0899, 0.4853, 0.1086], ["Zr", 0.4319, 0.7073, 0.107], ["Mg", 0.1139, 0.719, 0.7969], ["O", 0.2496, 0.4362, 0.6293], ["O", 0.3658, 0.5164, 0.4288], ["Mg", 0.1799, 0.4919, 0.459], ["Mg", 0.7788, 0.8742, 0.3137], ["Zr", 0.5863, 0.9448, 0.6495], ["Zr", 0.9387, 0.6317, 0.3613], ["O", 0.3642, 0.2739, 0.3738], ["Mg", 0.2924, 0.2484, 0.0408], ["O", 0.5863, 0.309, 0.3568], ["O", 0.6032, 0.672, 0.0527], ["Zr", 0.7475, 0.6041, 0.1294], ["Mg", 0.6937, 0.0515, 0.146], ["Mg", 0.0763, 0.3387, 0.2037], ["O", 0.8083, 0.4556, 0.0212], ["Mg", 0.3259, 0.6769, 0.3519], ["O", 0.4621, 0.1814, 0.8336], ["O", 0.7142, 0.2333, 0.1446], ["O", 0.8562, 0.6779, 0.9945], ["O", 0.829, 0.679, 0.5246], ["O", 0.5499, 0.0822, 0.0549], ["O", 0.0854, 0.7052, 0.9707], ["O", 0.6014, 0.8176, 0.5021], ["O", 0.7616, 0.1866, 0.8884], ["O", 0.3518, 0.0274, 0.287], ["O", 0.001, 0.5141, 0.5008], ["O", 0.3778, 0.61, 0.9652], ["O", 0.9497, 0.8159, 0.3904], ["O", 0.8658, 0.8982, 0.9142], ["O", 0.6152, 0.5001, 0.2397], ["Zr", 0.4129, 0.716, 0.8208], ["O", 0.2701, 0.7419, 0.7192], ["Zr", 0.2661, 0.904, 0.6151], ["Zr", 0.4708, 0.0159, 0.9198], ["Zr", 0.2374, 0.9829, 0.1466], ["O", 0.3129, 0.8269, 0.4537], ["O", 0.623, 0.9512, 0.27], ["Zr", 0.9527, 0.0765, 0.293], ["Zr", 0.9684, 0.8318, 0.0561], ["O", 0.5832, 0.5583, 0.5224], ["O", 0.4101, 0.967, 0.7212], ["O", 0.9909, 0.3491, 0.914], ["O", 0.773, 0.6065, 0.7588], ["O", 0.8265, 0.0151, 0.4087], ["O", 0.7519, 0.3659, 0.7266], ["O", 0.9059, 0.0376, 0.6308], ["Mg", 0.8993, 0.2794, 0.7847], ["Mg", 0.5724, 0.2569, 0.0445], ["O", 0.6281, 0.982, 0.8335], ["O", 0.2681, 0.8011, 0.1727], ["Zr", 0.4286, 0.4659, 0.595], ["O", 0.2553, 0.0962, 0.5523], ["Mg", 0.9336, 0.5812, 0.6543], ["O", 0.4564, 0.5435, 0.7511], ["Mg", 0.1313, 0.8332, 0.382], ["Mg", 0.8558, 0.2733, 0.0329], ["Zr", 0.0769, 0.1068, 0.643], ["Mg", 0.1616, 0.6387, 0.1617], ["O", 0.9765, 0.1146, 0.8218], ["O", 0.4276, 0.3382, 0.1082], ["O", 0.0957, 0.9094, 0.541], ["O", 0.581, 0.3743, 0.9063], ["Mg", 0.4177, 0.4456, 0.9242], ["O", 0.8615, 0.965, 0.1715], ["O", 0.8264, 0.2828, 0.433], ["Zr", 0.2214, 0.1715, 0.3682], ["Zr", 0.8151, 0.0287, 0.8014], ["O", 0.055, 0.5412, 0.7921]]}, "notes_on_the_results": {"known_limit": "Against 12 measured cases on GaN and SiC, ten of this method's conduction edges were within about 0.8 eV, as often high as low. MgO's was about 3 eV too low, and that of an oxide of Al and Ti 1.5 eV too high. So a change in the barrier for electrons between insulators was no better than predicting none. "}, "run_times": ["r²SCAN and HSE06 on the channel's crystal in our DFT code (8 atoms): 8 s on 16 vCPUs (Intel Xeon).", "melt, quench and vibrations of the glass with PET-MAD, 6 runs (110 atoms): 1,913 to 2,056 s each on 4 vCPUs (AMD EPYC).", "r²SCAN relaxation of the glass in our DFT code, 6 runs (110 atoms): 125 to 583 s each on 16 vCPUs (AMD EPYC).", "levels of the glass in our DFT code, once with HSE06 and twice with dielectric-dependent PBE0, 6 runs (110 atoms): 225 to 669 s each on 16 vCPUs (AMD EPYC).", "melt and quench of the insulator on the channel with PET-MAD, 10 runs (285 atoms): 1,089 to 1,690 s each on 16 vCPUs (AMD EPYC, Intel Xeon).", "r²SCAN relaxation of the stack in our DFT code, 10 runs (381 atoms): 170 to 395 s each on 16 vCPUs (AMD EPYC, Intel Xeon)."]}